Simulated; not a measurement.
{"formula": "HfSiO4", "space_group": "I4_1/amd", "property": "band gap's change with temperature", "method": {"name": "the non-adiabatic theory of Allen, Heine and Cardona, with r²SCAN's electrons and harmonic phonons from displaced atoms in a supercell, and a learned potential's thermal expansion", "program": "VASP 6.6.1, with our DFT code for the Born charges, the electronic permittivity and the expansion's effect on the gap; UPET 0.3.1 for the learned potentials; phonopy 4.13.0 to test the phonons; and our own scripts for the force constants, the longest polar waves, Fröhlich's estimate and the expansion", "known_error": "In our tests on tetrahedral group IV, III–V and II–VI semiconductors, 12 slopes near 300 K were typically 12% off measurement, mostly too gentle, and 15 zero-point shifts 40% off (most against the values in Miglio et al., arXiv:2011.12765), mostly too large in size, but other crystals may err far more: in LiH the method missed nearly all of the gap's measured fall from 0 to 300 K."}, "notes": ["Each shift, and each change of the cell, is from the static crystal, whose atoms are at rest. A band edge's shift is positive upward in energy. The edges' wave vectors are the ground state's, and a real or warm crystal may order its valleys otherwise. Excitons, spin–orbit coupling and the phonons' anharmonicity are left out.", "The thermal expansion is by the quasi-harmonic approximation to first order, in the learned potential PET-OMAD, on a structure that the potential relaxed and DFT didn't. Its strains are put on the cell that is given, and DFT gives their effect on the gap.", "Such potentials' expansions are typically 10 to 20% off measurement, and sometimes far more, and they often err on which axis expands more.", "The phonons were calculated in one supercell, of 48 atoms and with one wave vector for its electrons, and interpolated to a mesh of 14×14×14, with a correction for longer polar waves.", "A broadening of the levels by 20 meV leaves the polar phonons' part of the slope unsure by about 20%, and usually too steep.", "With Hf, spin–orbit coupling can change an edge and its shift.", "Fröhlich's binding, αħω, is what the field of the polar phonons alone would give a carrier at its band edge, and is only for comparison. Its mass is the square of the mean of √m over directions and over the edge's bands, a polar phonon's energy from the edge.", "A band edge's k is in the reciprocal vectors of the cell that is given.", "The gap at 300 K is the ground state's gap without spin–orbit coupling plus the shift, so it has that gap's error.", "The remaining notes are on the crystal's structure and ground state.", "The gap in r²SCAN is typically 20 to 30% too narrow, by our tests."], "structure": {"origin_choice": 2, "cell": {"a": 6.582, "c": 5.971}, "sites": [["Hf", "4a", 0, 0.75, 0.125], ["Si", "4b", 0, 0.25, 0.375], ["O", "16h", 0, 0.0654, 0.1949]], "relaxed_in": "r²SCAN", "starting_structure": "a measured one from the Crystallography Open Database"}, "values": {"slope_at_300_K_meV_per_K": -0.62, "zero_point_shift_meV": -633, "shift_at_300_K_meV": -725, "change_from_0_to_300_K_meV": -92, "band_gap_at_300_K_in_r²SCAN_eV": 5.27, "by_vibrations_at_a_fixed_lattice": {"slope_at_300_K_meV_per_K": -0.58, "zero_point_shift_meV": -600, "shift_at_300_K_meV": -684}, "by_thermal_expansion": {"slope_at_300_K_meV_per_K": -0.05, "zero_point_shift_meV": -33, "shift_at_300_K_meV": -40}, "valence_edge_at_a_fixed_lattice": {"at": "Γ", "slope_at_300_K_meV_per_K": 0.33, "zero_point_shift_meV": 293, "shift_at_300_K_meV": 343}, "conduction_edge_at_a_fixed_lattice": {"at": "a point near k = (0.53, 0.43, 0.47)", "slope_at_300_K_meV_per_K": -0.25, "zero_point_shift_meV": -307, "shift_at_300_K_meV": -341}, "frohlich_coupling": {"hole": 4.1, "electron": 4.7}, "frohlich_binding_meV": {"hole": 322, "electron": 365}, "frohlich_mass_m_e": {"hole": 2.8, "electron": 3.6}, "mean_electronic_permittivity": 3.7, "mean_static_permittivity": 11.4, "mean_polar_phonon_meV": 78, "mean_phonon_meV": 59, "rms_displacement_along_one_axis_pm": {"O": {"0 K": 5.2, "300 K": 7.0}, "Si": {"0 K": 3.7, "300 K": 5.2}, "Hf": {"0 K": 2.6, "300 K": 4.9}}, "volume_change_in_a_learned_potential_percent": {"0 K": 0.59, "300 K": 0.72}, "axes_change_at_300_K_in_a_learned_potential_percent": {"a": 0.19, "c": 0.33}}, "measured": ["Measured on HfSiO4 (amorphous): band gap 6.0 eV.", "Measured on HfSiO4 (phase not stated): electronic permittivity 3.8.", "Measured: static permittivity 9.71 (powder, LCR meter at 1 MHz)."], "ground_state": {"method": "r²SCAN", "program": "our DFT code", "energy_above_hull_meV_per_atom": 0, "band_gap_eV": 6.0, "band_gap_with_spin_orbit_eV": 5.99, "magnetic_order": "none"}, "notes_on_the_results": {"notes": ["A second learned potential, PET-MAD, gives its own expansion, likewise of a structure that it relaxed, which moves the gap by −33 meV at 0 K and −40 meV at 300 K, with a slope of −0.050 meV/K.", "Halving that mesh moves the shifts at 0 and 300 K by 2 and 3 meV, and the slope by 0.01 meV/K.", "In VASP's runs for the vibrations, the gap between the wave vectors of the ground state's edges is 5.95 eV before any shift."]}, "run_times": {"this_property": ["Our DFT code, r²SCAN single point, 8 runs (12 atoms): from 3 s (4×4×4 k-mesh) to 11 s (7×7×7 k-mesh) on 4 vCPUs (AMD EPYC), summing to 49 s.", "Our DFT code, r²SCAN DFPT permittivity and Born charges with their ground state (12 atoms, 4×4×4 k-mesh): 58 s on 4 vCPUs (AMD EPYC).", "The learned potential PET-OMAD, relaxation, and quasi-harmonic phonons in supercells (12-atom unit cell): 98 s on 4 vCPUs (AMD EPYC).", "Our DFT code, r²SCAN single point with band energies, 9 runs (12 atoms, 4×4×4 k-mesh): from 5 s to 10 s (both of those: bands at 39 k-points) on 4 vCPUs (AMD EPYC), summing to 59 s.", "The learned potential PET-MAD, relaxation, and quasi-harmonic phonons in supercells (12-atom unit cell): 2.5 min on 4 vCPUs (AMD EPYC)."]}}